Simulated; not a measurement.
{"formula": "Sc2NiGeSi", "space_group": "C2/m", "property": "orbital make-up of the electronic states", "method": {"name": "r²SCAN, with Löwdin's projections of the states", "program": "our DFT code", "known_error": "In our tests on 61 crystals, our DFT code and VASP agreed within 0.05 eV on a centre and 1 point on a share nine times in ten, but another choice of orbitals often changes a share by 10 to 60% of itself, and typically moves a centre by 0.1 eV, or by 0.3 for an early metal's d and 0.7 for a metal's p."}, "notes": ["Our DFT code projects the states on free atoms' orbitals, made orthogonal by Löwdin's method, and our own script averages over energy, so counts and shares are approximate.", "A shell's centre is the mean energy of the middle 80% of its filled states, over all its element's atoms, and its marks are the means around their 10% and 90% points. Its count includes its share of the bonds, so a formally empty shell has one too.", "Energies are from the Fermi level, and states are counted down to −12 eV, or −17 for Sc 3d, Ge 4s, Ge 4p and Si 3p. A shell may have gaps between its marks, so its centre is a mean and needn't be a level. Weight in a distant band can pull a mark far out, and the centre too.", "Densities of states are of both spins, and are converged to about 5%, except beside narrow peaks and in dips. Those at the Fermi level are averaged over about 0.1 eV, so beside a steep edge they take in its tail.", "The rest of the states lies in shells that aren't named, such as most elements' outer s, or in no orbital, as between the atoms. Most metals' empty p shells aren't projected on, so their neighbours' counts and shares take in part of that weight.", "The d shell of Sc is wide enough to take in part of the neighbours' states, so its weight in the filled states and at the Fermi level can be too high.", "The remaining notes are on the crystal's structure and ground state.", "r²SCAN can give a metal moments that are too large, or that the real one lacks, and can choose the wrong order."], "structure": {"cell": {"a": 9.828, "b": 3.986, "c": 9.54, "beta": 118.27}, "sites": [["Sc", "4i", -0.0024, 0, 0.1701], ["Sc", "4i", 0.1841, 0, 0.6058], ["Ni", "4i", 0.2717, 0, 0.1304], ["Ge", "4i", 0.4805, 0, 0.6247], ["Si", "4i", 0.357, 0, 0.9332]], "relaxed_in": "r²SCAN", "starting_structure": "a calculated one from the Open Quantum Materials Database"}, "values": {"filled_shells": {"Sc 3d": {"electrons_per_atom": 1.9, "centre_eV": -2.04, "lower_mark_eV": -6.3, "upper_mark_eV": -0.2}, "Ni 3d": {"electrons_per_atom": 8.9, "centre_eV": -2.33, "lower_mark_eV": -3.7, "upper_mark_eV": -1.1}, "Ge 4s": {"electrons_per_atom": 1.4, "centre_eV": -9.04, "lower_mark_eV": -10.6, "upper_mark_eV": -5.8}, "Ge 4p": {"electrons_per_atom": 3.3, "centre_eV": -2.94, "lower_mark_eV": -5.6, "upper_mark_eV": -1.2}, "Si 3p": {"electrons_per_atom": 3.2, "centre_eV": -3.51, "lower_mark_eV": -6.4, "upper_mark_eV": -0.9}}, "states_at_the_fermi_level_per_eV_per_atom": 0.44, "mean_states_per_eV_per_atom_in_ranges_from_the_fermi_level": {"−1.5 to 0 eV": 0.59, "−0.3 to 0 eV": 0.59, "0 to 0.3 eV": 0.44, "0 to 1.5 eV": 0.52}, "shares_at_the_fermi_level_percent": {"Sc 3d": 56, "Ni 3d": 19, "Si 3p": 11, "Ge 4p": 6, "the rest": 7}, "states_at_the_fermi_level_per_eV_per_atom_of_its_element": {"Sc 3d": 0.62, "Ni 3d": 0.43, "Ge 4s": 0.008, "Ge 4p": 0.13, "Si 3p": 0.24}}, "ground_state": {"method": "r²SCAN", "program": "our DFT code", "energy_above_hull_meV_per_atom": 2, "magnetic_order": "ferromagnetic"}, "notes_on_the_results": {"notes": ["Within 1.5 eV of the Fermi level the density of states, per eV and atom and averaged over about 0.1 eV, is highest (0.93) at the lower end of that range. Within 1.5 eV of the Fermi level it is lowest (0.38) at −1.00 eV."]}, "run_times": {"this_property": ["Our DFT code, r²SCAN single point with density of states (10 atoms, 10×10×10 k-mesh, 18×18×18 k-mesh for the density of states, spin-polarised): 3.4 min on 16 vCPUs (AMD EPYC)."]}}